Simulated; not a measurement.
{"formula": "Sc5SiS5", "space_group": "C2/m", "property": "surface energy and work function", "of": {"face": "(2 0 -1)", "terminations": ["Sc2S3, with Sc3SiS2 at 2.63 Å beneath it as cut", "Sc3SiS2, with Sc2S3 at 2.63 Å beneath it as cut"]}, "method": {"name": "r²SCAN on a slab", "program": "dft", "known_error": "In our r²SCAN tests, work functions were 0.2 eV too low on average and up to 0.7 (37 faces of 16 crystals), and five elements' mean surface energies within 21% of measurement; compounds' are untested."}, "notes": ["The surface stress is rough: in our test on one face of a metal, it went from 0.8 to 1.9 N/m with the mesh and the thickness.", "The cut breaks 9.7 Sc–S (2.59 to 2.65 Å), 4.8 Sc–Sc (3.64 Å) and 2.4 Sc–Si (2.62 Å) bonds per nm², for the two new faces together.", "The slab's two sides differ, so its energy and stress are their means, and any pair of numbers is in the order of the terminations.", "The slab is bare and stoichiometric. A learned potential (PET-OMat) chose its cut and starting positions, from which r²SCAN relaxed it, with its middle held. A reconstruction may have been missed, and no other thickness was tried."], "structure": {"cell": {"a": 11.765, "b": 5.243, "c": 7.428, "beta": 108.39}, "sites": [["Sc", "2a", 0, 0, 0], ["Sc", "4i", 0.3349, 0, 0.6634], ["Sc", "4i", 0.3391, 0, 0.1754], ["Si", "2b", 0, 0.5, 0], ["S", "2d", 0, 0.5, 0.5], ["S", "4i", 0.1705, 0, 0.3333], ["S", "4i", 0.172, 0, 0.8406]], "relaxed_in": "r²SCAN", "starting_structure": "a guess, made by putting other elements into a known structure and scaling its cell", "slab": {"atoms": 22, "thickness_A": 10.5, "surface_cell": {"a": 5.24, "b": 8.31, "gamma": 71.6}}}, "values": {"mean_surface_energy_J_per_m2": 0.69, "work_function_eV": [3.71, 3.76], "mean_tensile_surface_stress_averaged_over_directions_N_per_m": 1.4, "outer_atoms_move_out_from_slab_middle_A": [{"S": 0.01, "Sc": -0.1}, {"Sc": -0.14, "S": {"least": 0.07, "greatest": 0.26}, "Si": 0.17}]}, "ground_state": {"method": "r²SCAN", "program": "dft", "energy_above_hull_meV_per_atom": 31, "magnetic_order": "none"}, "run_times": {"this_property": ["The learned potential PET-OMat, first guess at the structure, which DFT may not use (11 atoms): 9 s on 4 vCPUs (Intel Xeon).", "The learned potential PET-OMat, screening and relaxations of candidate slabs, 3 runs (at most 112 atoms): from 18 s (1 face) to 2.7 min (16 faces) on 16 vCPUs, summing to 3.6 min.", "r²SCAN relaxation in a fixed cell, 4 runs (cell with vacuum): from 20 s (22 atoms, 49 k-points, 4 steps) to 58 s (44 atoms, 24 k-points, 5 steps) on 16 vCPUs (AMD EPYC), summing to 2.4 min.", "r²SCAN single point, 8 runs: from 20 s (11 atoms, 1,210 k-points) to 1.8 min (44 atoms, 40 k-points, cell with vacuum) on 16 vCPUs, summing to 6.2 min.", "Together these used 3.2 vCPU-hours.", "These runs were for 4 cuts of its faces together."]}}